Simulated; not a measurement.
{"formula": "MgN2I2", "space_group": "C2/m", "property": "refractive index and optical absorption", "method": {"name": "r²SCAN+rVV10 by independent particles, moved to HSE06's gap, without excitons, local fields, phonons or spin–orbit coupling", "program": "dft", "known_error": "In our tests on 54 crystals with direct gaps over 1.2 eV, it missed the refractive index measured below the gap by 3% on average, while Abbe numbers were about a quarter too high, and absorption near the edge was often only half the measured."}, "notes": ["Local fields would lower the index and the absorption most for light polarised perpendicular to its layers. In our tests on four layered semiconductors, that index less the one within the layers was 0.2 to 0.6 too high, so a large birefringence may be half the real one, and a small one many times too small or of the wrong sign. If p, d or f levels of I form a band edge, spin–orbit coupling mixes them, which can brighten a weak or forbidden transition, though not one that parity forbids, and can shrink the spread between polarisations.", "The onsets rest on HSE06's gap, which is too narrow in such halides, and leave out excitons, which lower a real edge and so take back part of that error. In our tests on five, that gap lay from 1.5 eV under the measured edge of absorption to 0.3 above it.", "Coordinates of k are in the reciprocal axes of the conventional cell.", "The remaining notes are on the crystal's structure and ground state.", "The gap in r²SCAN+rVV10 is typically 20 to 30% too narrow, by our tests.", "With spin–orbit coupling a gap in r²SCAN+rVV10 is usually too narrow, so it needn't be nearer the real one than the gap without."], "caution": "Some of these results are doubtful; see the notes after them.", "structure": {"cell": {"a": 7.175, "b": 4.149, "c": 10.142, "beta": 98}, "sites": [["Mg", "2a", 0, 0, 0], ["N", "4i", 0.0603, 0, 0.4724], ["I", "4i", 0.366, 0, 0.1664]], "relaxed_in": "r²SCAN+rVV10", "starting_structure": "a calculated one from the Alexandria database"}, "values": {"refractive_index_at_long_wavelengths": 1.84, "electronic_permittivity": 3.38, "refractive_index_at_589_nm": 1.88, "refractive_index_at_589_nm_by_polarisation": {"at 22° from c": 1.83, "along b": 1.89, "at 14° from a": 1.93}, "birefringence_at_long_wavelengths": 0.089, "birefringence_at_589_nm": 0.097, "abbe_number": 27, "onset_of_direct_absorption_at_1_per_μm_eV": 5.11, "onset_above_band_gap_eV": 0.55, "onset_of_direct_absorption_at_10_per_μm_eV": 5.61, "direct_absorption_at_589_nm_per_μm": 0, "efficiency_of_an_ideal_solar_cell_0.5_μm_thick_by_direct_absorption_percent": 0.0}, "ground_state": {"method": "r²SCAN+rVV10", "program": "dft", "energy_above_hull_meV_per_atom": 11, "magnetic_order": "none"}, "notes_on_the_results": {"notes": ["Every transition is moved up by 0.46 eV, which makes the least direct gap 5.06 eV, as in HSE06. The band gap in HSE06 is 4.56 eV, and without phonons nothing is absorbed between the two.", "The transition across r²SCAN+rVV10's least direct gap, at the zone-boundary point k = (0.5, 0.5, 0), is forbidden or nearly so: its Kane energy 2|p|²/m is under 0.01 eV. The first transition at that point whose mean Kane energy is 1 eV or more lies 0.72 eV higher.", "Some polarisation reaches 1 per μm at 5.10 eV, and at 5.39 eV all of them do, a spread of 0.30 eV. The first polarisation lies nearly perpendicular to the bc plane and the last at 16° from c, 71° apart.", "Up to 12 eV, the mean ε₂, smoothed by 0.1 eV, has peaks of 5.3 at 6.6 eV, 9.7 at 8.4 eV and 3.4 at 10.5 eV.", "Spin–orbit coupling, which is left out, narrows the least direct gap by 0.24 eV, and may move the onsets by as much."]}, "run_times": {"this_property": ["HSE06 single point with band energies (5 atoms, 36 k-points, bands at 4 k-points): 22 s on 16 vCPUs (Intel Xeon).", "r²SCAN+rVV10 single point with independent-particle optics (5 atoms, 120 k-points, 60-point k-mesh for the optics, 54 bands, k·p interpolation between the k-points): 45 s on 4 vCPUs (Intel Xeon).", "r²SCAN+rVV10 single point with independent-particle optics (5 atoms, 120 k-points, 1 k-point for the optics, 16 empty bands): 23 s on 4 vCPUs (Intel Xeon).", "Together these used 10 vCPU-minutes."]}}